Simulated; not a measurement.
{"formula": "Na2BiInTe4", "space_group": "P2/m", "property": "relaxed structure and formation energy", "method": {"name": "r²SCAN+rVV10", "program": "dft"}, "notes": ["A learned potential took the relaxation's first steps, and DFT finished it. No distortion of lower symmetry was looked for, except any that an order of spins or orbitals brings, so the crystal may be unstable against one.", "The values with spin–orbit coupling rest on a further run, with no atom moved. All the others leave it out. In our tests on four compounds of Pb, formation energies lay 0.12 eV per atom below measured enthalpies on average without the coupling, and 0.03 below with it.", "The hull is built from a list of measured and predicted phases of these elements, in the same method. Most of those were relaxed by a learned potential and then loosely by DFT, which in a few left the potential's cell as it was.", "Without spin–orbit coupling, which lowers free atoms of Tl, Pb, Bi and Po, the cohesive energy is too high.", "A label such as Na1 counts that element's sites, in the structure's order.", "The formation energy is relative to bcc Na, rhombohedral Bi, fcc In and trigonal Te.", "Our list of phases has no other structure of this formula, so none was compared.", "Without spin–orbit coupling, the gap in r²SCAN+rVV10 of a compound of Pb, Bi or Po can be far wider than the real one, as it is in PbTe and Bi₂Te₃."], "caution": "Some of these results are doubtful; see the notes after them.", "structure": {"cell": {"a": 7.561, "b": 4.365, "c": 7.93, "beta": 108.44}, "sites": [["Na", "1a", 0, 0, 0], ["Na", "1e", 0.5, 0.5, 0], ["Bi", "1f", 0, 0.5, 0.5], ["In", "1g", 0.5, 0, 0.5], ["Te", "2m", 0.2557, 0, 0.7363], ["Te", "2n", 0.2689, 0.5, 0.2722]], "relaxed_in": "r²SCAN+rVV10", "before_relaxation": {"source": "a calculated one from the Alexandria database", "space_group": "P2/m", "cell": {"a": 7.651, "b": 4.412, "c": 8.076, "beta": 108.24}, "sites": [["Na", "1a", 0, 0, 0], ["Na", "1e", 0.5, 0.5, 0], ["Bi", "1f", 0, 0.5, 0.5], ["In", "1g", 0.5, 0, 0.5], ["Te", "2m", 0.2537, 0, 0.7336], ["Te", "2n", 0.2699, 0.5, 0.2749]]}}, "values": {"formation_energy_eV_per_atom": -0.664, "energy_above_hull_meV_per_atom": 22, "cohesive_energy_eV_per_atom": 2.85, "band_gap_eV": 0.31, "gap_is_direct": false, "least_direct_gap_eV": 0.7, "density_g_per_cm3": 5.89, "volume_Å3_per_atom": 31.03, "magnetic_order": "none", "formation_energy_with_spin_orbit_eV_per_atom": -0.629, "band_gap_with_spin_orbit_eV": 0.27, "least_direct_gap_with_spin_orbit_eV": 0.54, "dimensions_of_bonding": 3, "is_polar": false, "nearest_neighbours_Å": {"In–Te": 3.01, "Bi–Te": 3.12, "Na–Te": 3.18}, "neighbours": {"Na1": "6 Te (2 at 3.27 and 4 at 3.28 Å) [NaTe₆ octahedron, angles 83 to 97°]", "Na2": "6 Te at 3.18 Å [NaTe₆ octahedron, angles 83 to 97°]", "Bi": "6 Te at 3.12 Å [BiTe₆ octahedron]", "In": "6 Te (4 at 3.01 and 2 at 3.02 Å) [InTe₆ octahedron]", "Te1": "1 In at 3.02 Å, 2 Bi at 3.12 Å and 3 Na (2 at 3.18 and 1 at 3.27 Å)", "Te2": "2 In at 3.01 Å, 1 Bi at 3.12 Å and 3 Na (1 at 3.18 and 2 at 3.28 Å)"}, "lowest_mixture_of_other_formulas": [{"formula": "NaBiTe2", "space_group": "R-3m", "share_of_atoms": 0.5, "formation_energy_eV_per_atom": -0.643, "structure_is_from": "the Materials Project"}, {"formula": "NaInTe2", "space_group": "I4/mcm", "share_of_atoms": 0.5, "formation_energy_eV_per_atom": -0.729, "structure_is_from": "the Materials Project"}], "energy_above_that_mixture_meV_per_atom": 22}, "notes_on_the_results": {"notes": ["With a gap as narrow as this crystal's, r²SCAN+rVV10 can put the wrong valley lowest, as it does in Ge.", "Through its 6 Te, Na1 shares edges with 6 Na, 4 Bi and 2 In, and corners with 6 In. Through its 6 Te, Na2 shares edges with 6 Na, 2 Bi and 4 In, and corners with 6 Bi. Through its 6 Te, Bi shares edges with 6 Na, 2 Bi and 4 In, and corners with 6 Na. Through its 6 Te, In shares edges with 6 Na, 4 Bi and 2 In, and corners with 6 Na.", "No moments survive from a start with parallel spins.", "The band gap is indirect, from a point near k = (0.49, 0.15, 0.01) to the zone-boundary point k = (0.5, 0.5, −0.5). The least direct gap lies at the zone-boundary point k = (0.5, 0.5, −0.5). Here k is in the reciprocal axes of the conventional cell.", "Spin–orbit coupling changes the gap by at most a third, and on average narrows the direct gaps by under a third of the least one, so the bands are taken not to be inverted by it."], "on_the_method": {"known_error": "On compounds with a large volume per atom in our tests, it missed measured formation enthalpies by 0.06 eV per atom and volumes by 1.7% on average. Its competing phases and elements may have used any of our builds. Put on one zero, their energies agreed within 0.13 meV per atom in nine of ten, but about one magnetic run in fifty ended in another state."}}, "run_times": {"relaxation_and_ground_state": ["The learned potential PET-MAD, first guess at the structure, which DFT may not use (8 atoms): 13 s on 4 vCPUs (AMD EPYC).", "r²SCAN+rVV10 single point, 3 runs (8 atoms): from 10 s (54 k-points) to 19 s (36 k-points, spin-polarised) on 4 vCPUs (Intel Xeon), summing to 43 s.", "r²SCAN+rVV10 relaxation (8 atoms, 80 k-points, 6 steps): 14 s on 16 vCPUs (Intel Xeon).", "r²SCAN+rVV10 single point with band energies, 2 runs (8 atoms, 100 k-points): 7 s (bands at 40 k-points) and 17 s (bands at 162 k-points) on 16 vCPUs (Intel Xeon).", "r²SCAN+rVV10 single point with band energies (8 atoms, 100 k-points, bands at 15 k-points): 17 s on 4 vCPUs (Intel Xeon).", "r²SCAN+rVV10+SOC single point with band energies, 2 runs (8 atoms, 54 k-points): 11 s (bands at 13 k-points) and 11 s (with a search for the band edges over many further k-points) on 16 vCPUs (Intel Xeon).", "Together these used 21 vCPU-minutes."]}}